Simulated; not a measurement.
{"formula": "YNi2SbO6", "space_group": "R3", "property": "Bader charges", "method": {"name": "r²SCAN+U (U = 2.4 eV on Ni), with Bader's analysis of the density", "program": "our DFT code", "known_error": "In our tests on over 100 crystals, our DFT code's and VASP's mean charges of an element differed by 0.01 e in the median, and by about 0.3 e at most, in perchlorates, where our DFT code's match a calculation with all the electrons."}, "notes": ["A Bader charge is not an oxidation state: in a salt it's usually smaller, and in an alloy it also counts how the atoms share the space.", "Our own script averages the atoms' charges, and gives any maximum of the density on a bond between two like atoms of a non-metal or metalloid to those atoms.", "The values leave out spin–orbit coupling.", "The remaining notes are on the crystal's structure and ground state.", "In our tests on oxides of divalent Mn or Ni, the gap in r²SCAN with a U was mostly too narrow, by up to 1.8 eV.", "r²SCAN+U can choose the wrong magnetic order, or give one to a crystal that really has none."], "values": {"mean_charges_e": {"Y": 2.27, "Ni": 1.31, "Sb": 3.03, "O": -1.32}, "mean_basin_volumes_Å3": {"Y": 12.3, "Ni": 9.2, "Sb": 9.2, "O": 12.6}}, "structure": {"cell": {"a": 5.279, "c": 14.329}, "sites": [["Y", "3a", 0, 0, 0], ["Ni", "3a", 0, 0, 0.2065], ["Ni", "3a", 0, 0, 0.7131], ["Sb", "3a", 0, 0, 0.5122], ["O", "9b", 0.0075, 0.3516, 0.7807], ["O", "9b", 0.0625, 0.6958, 0.2723]], "relaxed_in": "r²SCAN+U (U = 2.4 eV on Ni)", "starting_structure": "a calculated one from the Alexandria database"}, "ground_state": {"method": "r²SCAN+U", "program": "our DFT code", "energy_above_hull_meV_per_atom": 39, "magnetic_order": "ferrimagnetic"}, "notes_on_the_results": {"notes": ["The remaining notes are on the crystal's structure and ground state.", "Its opposed Ni moments are equal, as in an antiferromagnet, and it counts as ferrimagnetic only because no symmetry relates their sites."]}, "run_times": {"this_property": ["Our DFT code, r²SCAN+U single point with Bader charges (10 atoms, 7×7×7 k-mesh, spin-polarised): 64 s on 4 vCPUs (AMD EPYC)."]}}